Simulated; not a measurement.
{"formula": "CsBr", "space_group": "Pm-3m", "property": "the band gap in the modified Becke–Johnson potential, a semilocal stand-in for a hybrid", "method": {"name": "the mBJ potential, starting from the crystal as relaxed in r²SCAN+rVV10", "program": "VASP 6.6.1", "run_in": "mBJ", "in_general": "Tran and Blaha's potential (2009) is made for gaps. It is self-consistent on the ground state's structure and magnetic order, without spin–orbit coupling. In our tests against measured gaps, it erred by 0.2 eV without bias for 29 common s–p semiconductors, where r²SCAN was 0.55 too low. mBJ averaged 0.7 too low for wide-gap insulators, 0.4 for empty d shells and 1.3 for copper(I). Open d shells can be far off. VASP gives the potential and its levels, and our own scripts find the band edges.", "caveats": ["The authors of mBJ fitted its two parameters to the measured band gaps of 23 solids, and this crystal may have been among them."]}, "values": {"band_gap_in_mBJ_in_eV": 6.2, "excess_of_the_least_direct_gap_over_the_band_gap_in_mBJ_in_eV": 0}, "structure": {"cell": {"a": 4.261}, "sites": [["Cs", "1a", 0, 0, 0], ["Br", "1b", 0.5, 0.5, 0.5]], "relaxed_in": "r²SCAN+rVV10", "starting_structure": "a measured one from the Crystallography Open Database"}, "notes_on_the_results": {"notes": ["Band gap in mBJ, by VASP, on the structure that r²SCAN+rVV10 gave: 6.20 eV, direct, at Γ.", "The potential's strength c, which follows from the cell's mean of |∇ρ|/ρ, is 1.31. Becke and Johnson's own potential has c = 1.", "Band gap in r²SCAN+rVV10 itself, by our DFT code in the ground state: 5.29 eV, direct, at Γ."]}, "run_times": {"this_calculation": ["VASP, mBJ ground state and band-edge search (2 atoms, 108 k-points): 50 s on 16 vCPUs (AMD EPYC)."]}}